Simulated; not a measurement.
{"formula": "Ca2Ni3Sn5", "space_group": "Ibam", "property": "electric field gradients and quadrupole couplings", "method": {"name": "r²SCAN", "program": "our DFT code", "known_error": "In our tests on 74 crystals, 83 quadrupole couplings of various elements lay typically 10% from the measured ones, and within 25% four times in five, though small ones can be far off."}, "notes": ["The gradients are for atoms at rest. Vzz is the tensor's principal value of largest size. A coupling is the size of eQVzz/h, for the isotope's tabulated quadrupole moment Q (Stone, IAEA, INDC(NDS)-0833, 2021). A site's number counts its element's sites in the structure's order.", "Spin–orbit coupling is left out, which can move the gradients at and beside Sn. In our tests it moved some heavy elements' by next to nothing, and Bi's in Bi₂Se₃ by over half."], "caution": "Some of these results are doubtful; see the notes after them.", "values": {"sites": {"Ca": {"Vzz_1e21_V_per_m2": -0.68, "asymmetry": 0.35, "Vzz_axis": "at 24° to its shortest bond (to Sn)", "isotope": "43Ca", "quadrupole_coupling_size_MHz": 0.672, "highest_NQR_line_MHz": 0.142}, "Ni1": {"Vzz_1e21_V_per_m2": 1.39, "asymmetry": 0.53, "isotope": "61Ni", "quadrupole_coupling_size_MHz": 5.45, "highest_NQR_line_MHz": 2.85}, "Ni2": {"Vzz_1e21_V_per_m2": -2.35, "asymmetry": 0.09, "isotope": "61Ni", "quadrupole_coupling_size_MHz": 9.21, "highest_NQR_line_MHz": 4.61}, "Sn1": {"Vzz_1e21_V_per_m2": -2.22, "asymmetry": 0.73}, "Sn2": {"Vzz_1e21_V_per_m2": -13.7, "asymmetry": 0.6}, "Sn3": {"Vzz_1e21_V_per_m2": -20.1, "asymmetry": 0.09}}}, "structure": {"cell": {"a": 10.65, "b": 12.4, "c": 6.36}, "sites": [["Ca", "8j", 0.2352, 0.3519, 0], ["Ni", "4a", 0, 0, 0.25], ["Ni", "8j", 0.1082, 0.6353, 0], ["Sn", "4b", 0.5, 0, 0.25], ["Sn", "8g", 0, 0.2323, 0.25], ["Sn", "8j", 0.1652, 0.0859, 0]], "relaxed_in": "r²SCAN", "starting_structure": "a calculated one from the Alexandria database"}, "ground_state": {"method": "r²SCAN", "program": "our DFT code", "energy_above_hull_meV_per_atom": 31, "magnetic_order": "none"}, "notes_on_the_results": {"notes": ["The gradient at Ni1 and Ni2 is less sure than the known error says. In our repeats of gradients over 0.3 × 10²¹ V/m² that passed our other checks, our DFT code's and VASP's sizes differed by over a quarter at 17 of 48 sites of Ni and 12 of 44 of Ir, against 4% of all others.", "At Ni1, Ni2, Sn1, Sn2 and Sn3, a coarser mesh of k-points may change the gradient by up to a quarter, or by 0.04 × 10²¹ V/m² where it is small."]}, "run_times": {"this_property": ["Our DFT code, r²SCAN single point with electric field gradients, 2 runs (20 atoms): 31 s (256 k-points) and 40 s (500 k-points) on 16 vCPUs (Intel Xeon)."]}}